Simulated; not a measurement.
{"formula": "Ho2NBr3", "space_group": "C2/m", "property": "electric field gradients and quadrupole couplings", "method": {"name": "r²SCAN+rVV10", "program": "our DFT code", "known_error": "In our tests on 74 crystals, 83 quadrupole couplings of various elements lay typically 10% from the measured ones, and within 25% four times in five, though small ones can be far off."}, "notes": ["The gradients are for atoms at rest. Vzz is the tensor's principal value of largest size. A coupling is the size of eQVzz/h, for the isotope's tabulated quadrupole moment Q (Stone, IAEA, INDC(NDS)-0833, 2021). A site's number counts its element's sites in the structure's order.", "Any hyperfine field from the 4f moments of Ho is left out.", "The remaining notes are on the crystal's structure and ground state.", "Ho is calculated as trivalent, with its 4f electrons held in the core, so their moment and levels are left out. Its PAW file is pslibrary's, regenerated with an added f projector that was set by agreement with VASP.", "The gap in r²SCAN+rVV10 is usually too narrow, but the 4f levels that are left out, above all Pr's and Tb's, can really lie inside a wide gap, and make the real one narrower still."], "caution": "Some of these results are doubtful; see the notes after them.", "values": {"sites": {"Ho1": {"Vzz_1e21_V_per_m2": null}, "Ho2": {"Vzz_1e21_V_per_m2": null}, "N": {"Vzz_1e21_V_per_m2": 1.93, "asymmetry": 0.26, "isotope": "14N", "quadrupole_coupling_size_MHz": 0.954, "highest_NQR_line_MHz": 0.779}, "Br1": {"Vzz_1e21_V_per_m2": 5.26, "asymmetry": 0.88, "Vzz_axis": "at 31° to its shortest bond (to Ho)", "isotope": "79Br", "quadrupole_coupling_size_MHz": 39.2, "highest_NQR_line_MHz": 22.0}, "Br2": {"Vzz_1e21_V_per_m2": 9.56, "asymmetry": 0.04, "Vzz_axis": "at 49° to its shortest bond (to Ho)", "isotope": "79Br", "quadrupole_coupling_size_MHz": 71.4, "highest_NQR_line_MHz": 35.7}, "Br3": {"Vzz_1e21_V_per_m2": 9.01, "asymmetry": 0.19, "Vzz_axis": "at 47° to its shortest bond (to Ho)", "isotope": "79Br", "quadrupole_coupling_size_MHz": 67.3, "highest_NQR_line_MHz": 33.8}}}, "structure": {"cell": {"a": 16.804, "b": 3.818, "c": 10.952, "beta": 121.59}, "sites": [["Ho", "4i", 0.0802, 0, 0.4557], ["Ho", "4i", 0.3657, 0, 0.2139], ["N", "4i", 0.0741, 0, 0.654], ["Br", "4i", 0.1631, 0, 0.015], ["Br", "4i", 0.2758, 0, 0.383], ["Br", "4i", 0.4525, 0, 0.7604]], "relaxed_in": "r²SCAN+rVV10", "starting_structure": "a calculated one, made by putting other elements into a structure from the Materials Project or the Crystallography Open Database and relaxing it with the learned potential PET-OMat"}, "ground_state": {"method": "r²SCAN+rVV10", "program": "our DFT code", "energy_above_hull_meV_per_atom": 6, "magnetic_order_without_4f_moments": "none"}, "notes_on_the_results": {"notes": ["In 10²¹ V/m², Vzz comes out as +23.2 (asymmetry 0.58) at Ho1 and −19.3 (asymmetry 0.88) at Ho2. That isn't given as a value, since the 4f electrons are frozen as a round shell, which leaves out their own gradient.", "By Löwdin's projections, Br1's p orbital along the axis of Vzz holds 1.76 electrons, and the two across it 1.83 each on average; Br2's p orbital along the axis of Vzz holds 1.74 electrons, and the two across it 1.80 each on average; Br3's p orbital along the axis of Vzz holds 1.74 electrons, and the two across it 1.79 each on average. These counts move charge from anions to cations, so they compare only between sites with like neighbours, and to about 0.03 electron. In our tests an imbalance of under 0.2 electron followed the gradient poorly.", "Where the asymmetry is near 1, Vzz's sign and axis say little.", "The remaining notes are on the crystal's structure and ground state.", "The crystal lies 6 meV per atom above another structure of this formula, one built by analogy with a form of Gd₂NBr₃, in space group P-1."]}, "run_times": {"this_property": ["Our DFT code, r²SCAN+rVV10 single point with electric field gradients (12 atoms, 144 k-points): 15 s on 16 vCPUs (Intel Xeon).", "Our DFT code, r²SCAN+rVV10 single point (12 atoms, 144 k-points): 18 s on 16 vCPUs (Intel Xeon).", "Together these used 8.8 vCPU-minutes."]}}